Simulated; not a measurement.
{"formula": "CaMo2Ge2C", "space_group": "P4/mmm", "property": "relaxed structure and formation energy", "method": {"name": "r²SCAN", "program": "dft", "known_error": "On alloys and other crystals with few anions or none in our tests, it missed measured formation enthalpies by 0.05 eV per atom and volumes by 1.5% on average. Its competing phases and elements may have used any of our builds. Put on one zero, their energies agreed within 0.13 meV per atom in nine of ten, but about one magnetic run in fifty ended in another state."}, "notes": ["A learned potential took the relaxation's first steps, and DFT finished it. No distortion of lower symmetry was looked for, except any that an order of spins or orbitals brings, so the crystal may be unstable against one.", "The hull is built from a list of measured and predicted phases of these elements, in the same method. Most of those were relaxed by a learned potential and then loosely by DFT, which in a few left the potential's cell as it was.", "In our tests the cohesive energies of 22 transition metals missed by 0.4 eV per atom on average, and a compound carries its elements' errors in proportion.", "The states at the Fermi level are averaged over about 0.1 eV.", "Our list of phases has no other structure of this formula, so none was compared."], "values": {"formation_energy_eV_per_atom": -0.279, "energy_above_hull_meV_per_atom": 79, "cohesive_energy_eV_per_atom": 5.07, "band_gap_eV": 0.0, "states_at_fermi_level_per_eV_per_atom": 0.44, "unenhanced_sommerfeld_coefficient_mJ_per_K2_per_mol_of_atoms": 1.03, "density_g_per_cm3": 6.49, "volume_Å3_per_atom": 16.6, "magnetic_order": "none", "dimensions_of_bonding": 3, "is_polar": false, "nearest_neighbours_Å": {"Mo–C": 2.1, "Ge–Ge": 2.46, "Ca–C": 2.83}, "neighbours": {"Ca": "2 C at 2.83 Å (180° apart), 8 Ge at 3.21 Å and 8 Mo at 3.52 Å", "Mo": "2 C at 2.10 Å (180° apart), 4 Ge at 2.64 Å, 4 Mo at 2.97 Å and 4 Ca at 3.52 Å", "Ge": "1 Ge at 2.46 Å, 4 Mo at 2.64 Å and 4 Ca at 3.21 Å [1 more Ge at 3.19 Å]", "C": "4 Mo at 2.10 Å and 2 Ca at 2.83 Å [CMo₄Ca₂ octahedron, uneven bonds]"}, "lowest_mixture_of_other_formulas": [{"formula": "MoC", "space_group": "P-6m2", "share_of_atoms": 0.333, "formation_energy_eV_per_atom": -0.159, "structure_is_from": "the Materials Project"}, {"formula": "CaGe2", "space_group": "R-3m", "share_of_atoms": 0.333, "formation_energy_eV_per_atom": -0.56, "structure_is_from": "the Materials Project"}, {"formula": "Mo3Ge", "space_group": "Pm-3n", "share_of_atoms": 0.222, "formation_energy_eV_per_atom": -0.155, "structure_is_from": "the Materials Project"}, {"formula": "CaGe", "space_group": "Cmcm", "share_of_atoms": 0.111, "formation_energy_eV_per_atom": -0.757, "structure_is_from": "the Materials Project"}], "energy_above_that_mixture_meV_per_atom": 79}, "structure": {"cell": {"a": 4.196, "c": 5.658}, "sites": [["Ca", "1a", 0, 0, 0], ["Mo", "2e", 0, 0.5, 0.5], ["Ge", "2h", 0.5, 0.5, 0.2178], ["C", "1b", 0, 0, 0.5]], "relaxed_in": "r²SCAN", "before_relaxation": {"source": "a calculated one from the Alexandria database", "space_group": "P4/mmm", "cell": {"a": 4.218, "c": 5.706}, "sites": [["Ca", "1a", 0, 0, 0], ["Mo", "2e", 0, 0.5, 0.5], ["Ge", "2h", 0.5, 0.5, 0.2183], ["C", "1b", 0, 0, 0.5]]}}, "notes_on_the_results": {"notes": ["The formation energy is relative to fcc Ca, bcc Mo, diamond Ge and graphite.", "No lower state came from starting with parallel or opposed spins."]}, "run_times": {"relaxation_and_ground_state": ["The learned potential PET-MAD, first guess at the structure, which DFT may not use (6 atoms): 12 s on 4 vCPUs (Intel Xeon).", "r²SCAN single point, 13 runs: from 6 s (6 atoms, 392 k-points, light settings) to 20 s (12 atoms, 196 k-points, spin-polarised, light settings) on 4 vCPUs, summing to 2.5 min.", "r²SCAN relaxation (6 atoms, 392 k-points, 6 steps): 13 s on 4 vCPUs (AMD EPYC).", "r²SCAN single point with band energies (6 atoms, 490 k-points, bands at 207 k-points): 11 s on 4 vCPUs (AMD EPYC).", "Together these used 12 vCPU-minutes."]}}